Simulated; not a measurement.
{"formula": "LaIr3Sn2", "space_group": "P6/mmm", "property": "plasma frequency and Fermi velocity", "method": {"name": "r²SCAN", "program": "The DFT code and BoltzTraP2 26.3.1", "known_error": "In our tests on 28 metals, its plasma frequencies missed the measured ones by 13% in the median and were mostly too high, most of all in the magnets Fe and FeSn, at 1.7 and 2.6 times the measured."}, "notes": ["BoltzTraP2 interpolated the bands from 360 irreducible k-points. The sums over the Fermi surface are at 300 K, without spin–orbit coupling. The plasma frequency is Drude's, unscreened. All electrons are taken to have one mean free path λ, which isn't calculated. Correlations that make electrons heavier are left out."], "values": {"plasma_frequency_eV": 4.07, "rms_fermi_velocity_1e5_m_per_s": 5.52, "resistivity_times_mean_free_path_1e-16_ohm_m2": 19.3, "lowest_plasma_frequency_eV": 2.36, "highest_plasma_frequency_eV": 6.21, "resistivity_times_mean_free_path_along_best_axis_1e-16_ohm_m2": 9.06, "resistivity_times_mean_free_path_along_worst_axis_1e-16_ohm_m2": 44.6}, "structure": {"cell": {"a": 5.83, "c": 4.112}, "sites": [["La", "1a", 0, 0, 0], ["Ir", "3g", 0.5, 0, 0.5], ["Sn", "2c", "1/3", "2/3", 0]], "relaxed_in": "r²SCAN", "starting_structure": "a calculated one from the Alexandria database"}, "ground_state": {"method": "r²SCAN", "program": "dft", "energy_above_hull_meV_per_atom": 75, "magnetic_order": "none"}, "notes_on_the_results": {"notes": ["The plasma frequency is 2.36 eV in the ab plane and 6.21 along c, with a root mean square of 4.07. On their own k-mesh, these sums have 0.42 states per eV and atom at the Fermi level.", "The resistivity times λ is 44.6 × 10⁻¹⁶ Ω m² in the ab plane and 9.06 along c, with a harmonic mean of 19.3."]}, "run_times": {"this_property": ["r²SCAN single point with band energies, 2 runs (6 atoms, 490 k-points): 11 s (bands at 60 k-points) and 13 s (bands at 144 k-points) on 4 vCPUs (AMD EPYC).", "r²SCAN single point with band energies, 3 runs (6 atoms, 490 k-points): from 8 s to 15 s (both of those: bands at 320 k-points) on 16 vCPUs, summing to 32 s.", "BoltzTraP2, band interpolation and Boltzmann transport, 3 runs (6 atoms): from 5 s (4 bands, 60 irreducible k-points) to 7 s (5 bands, 360 irreducible k-points) on 4 vCPUs (Intel Xeon), summing to 19 s.", "Together these used 11 vCPU-minutes."]}}